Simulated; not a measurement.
{"formula": "YSc2Se4", "space_group": "Cmcm", "property": "electric field gradients and quadrupole couplings", "method": {"name": "r²SCAN", "program": "dft", "known_error": "In our tests on 74 crystals, 83 quadrupole couplings of various elements lay typically 10% from the measured ones, and within 25% four times in five, though small ones can be far off."}, "notes": ["The gradients are for atoms at rest. Vzz is the tensor's principal value of largest size. A coupling is the size of eQVzz/h, for the isotope's tabulated quadrupole moment Q (Stone, IAEA, INDC(NDS)-0833, 2021). A site's number counts its element's sites in the structure's order."], "caution": "Some of these results are doubtful; see the notes after them.", "structure": {"cell": {"a": 3.849, "b": 12.736, "c": 13.302}, "sites": [["Y", "4c", 0, 0.1239, 0.25], ["Sc", "8f", 0, 0.3719, 0.0655], ["Se", "4a", 0, 0, 0], ["Se", "4c", 0, 0.4585, 0.25], ["Se", "8f", 0, 0.2731, 0.6177]], "relaxed_in": "r²SCAN", "starting_structure": "a calculated one from the Alexandria database"}, "values": {"sites": {"Y": {"Vzz_1e21_V_per_m2": 7.83, "asymmetry": 0.81}, "Sc": {"Vzz_1e21_V_per_m2": 0.49, "asymmetry": 0.52, "Vzz_axis": "at 74° to its shortest bond (to Se)", "isotope": "45Sc", "quadrupole_coupling_size_MHz": 2.62, "highest_NQR_line_MHz": 0.546}, "Se1": {"Vzz_1e21_V_per_m2": -0.72, "asymmetry": 0.79}, "Se2": {"Vzz_1e21_V_per_m2": 2.8, "asymmetry": 1.0}, "Se3": {"Vzz_1e21_V_per_m2": -4.56, "asymmetry": 0.15}}}, "ground_state": {"method": "r²SCAN", "program": "dft", "energy_above_hull_meV_per_atom": 30, "magnetic_order": "none"}, "notes_on_the_results": {"notes": ["At Y, Se1, Se2 and Se3, a coarser mesh of k-points may change the gradient by up to a quarter, or by 0.04 × 10²¹ V/m² where it is small.", "Where the asymmetry is near 1, Vzz's sign and axis say little.", "The remaining notes are on the crystal's structure and ground state.", "Another structure of this formula, one from Alexandria in space group P2/m, lies 27 meV per atom below the crystal."]}, "run_times": {"this_property": ["r²SCAN single point with electric field gradients, 2 runs (14 atoms): 19 s (324 k-points) and 34 s (640 k-points) on 16 vCPUs (Intel Xeon)."]}}